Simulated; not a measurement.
{"formula": "Cu2GeSe3", "space_group": "Cc", "property": "Seebeck coefficient against doping and temperature", "of": {"carriers": "electrons"}, "method": {"name": "Boltzmann equation at a constant relaxation time, on HSE06's bands with spin–orbit coupling, as our own script fitted them to its levels and r²SCAN's", "program": "The DFT code and BoltzTraP2 26.3.1", "known_error": "In our tests on five undoped semimetals at 300 K, it had the wrong sign in two, and missed the measured coefficients by 8 to 79 μV/K, while it gave another, Fe₂VAl, a false gap of about 1 eV. In later tests with the DFT code on ScAs and WSi₂, whose bands overlap by over 1 eV, it had the right signs, and missed their small coefficients by up to 7 μV/K. In our tests on 16 doped crystals with gaps under 1 eV in r²SCAN, it missed 66 measured coefficients by 20 μV/K in the median, and nine in ten by under 70."}, "notes": ["BoltzTraP2 interpolated the bands from 655 k-points that symmetry leaves distinct, and misses further points near the edges by about 2 meV.", "The undoped values hang on the gap, and the coefficient above all on the assumption that electrons and holes have the same relaxation time. At 300 K they hold only for a perfect crystal, since a real one's defects can outnumber so few carriers.", "Each mass is that of one parabolic band with as many electrons and the same conductivity or Seebeck coefficient. Those are of the electrons alone, and count the undoped crystal's own among them.", "The values without an axis are for grains of all orientations side by side. In so low a symmetry the axes are the conductivity's principal ones, which are found anew at each doping and temperature.", "While one sign of carrier conducts, the coefficient depends on how the relaxation time changes with energy, and not on its length. The second set of values has scattering in proportion to the density of states, which in doped crystals missed measurements by more, nearly always falling short, and sometimes had the wrong sign.", "Doping only moves the Fermi level in the static crystal's bands, which is crude at 10²¹ per cm³. Phonon drag and polarons are left out, and whether the crystal can be so doped or so heated isn't calculated.", "The remaining notes are on the crystal's structure and ground state.", "r²SCAN puts Cu's and Ag's filled d levels too high, so such a compound's gap is typically 0.6 to 1.1 eV too narrow, and can close."], "caution": "Some of these results are doubtful; see the notes after them.", "values": {"net_doping_per_cm3": [1e+18, 1e+19, 1e+20, 1e+21], "seebeck_coefficient_microvolt_per_K": {"300 K": [-176, -65, -64, null], "600 K": [-278, -146, -116, null], "900 K": [-162, -232, -164, null]}, "seebeck_coefficient_with_scattering_by_density_of_states_microvolt_per_K": {"300 K": [-119, -12, 53, null], "600 K": [-200, -45, 56, null], "900 K": [-204, -103, 24, null]}, "seebeck_coefficient_by_axis_microvolt_per_K": {"best conducting": {"300 K": [-171, -65, -72, null], "600 K": [-270, -148, -133, null], "900 K": [-102, -237, -186, null]}, "second": {"300 K": [-180, -64, -54, null], "600 K": [-285, -148, -98, null], "900 K": [-223, -232, -142, null]}, "third": {"300 K": [-182, -65, -62, null], "600 K": [-283, -142, -107, null], "900 K": [-208, -226, -148, null]}}, "conductivity_over_relaxation_time_1e18_per_ohm_m_s": {"300 K": [0.3, 2.0, 9.3, null], "600 K": [0.23, 1.7, 8.3, null], "900 K": [0.41, 1.3, 7.1, null]}, "conductivity_over_relaxation_time_by_axis_1e18_per_ohm_m_s": {"best conducting": {"300 K": [0.4, 2.6, 12, null], "600 K": [0.3, 2.2, 11, null], "900 K": [0.58, 1.6, 10, null]}, "second": {"300 K": [0.26, 1.8, 8.1, null], "600 K": [0.2, 1.5, 7.0, null], "900 K": [0.34, 1.1, 5.8, null]}, "third": {"300 K": [0.25, 1.8, 7.4, null], "600 K": [0.2, 1.5, 6.6, null], "900 K": [0.32, 1.0, 5.5, null]}}, "undoped_seebeck_coefficient_microvolt_per_K": {"300 K": -422, "600 K": -183, "900 K": -95}, "undoped_seebeck_coefficient_with_scattering_by_density_of_states_microvolt_per_K": {"300 K": -694, "600 K": -336, "900 K": -221}, "undoped_seebeck_coefficient_by_axis_microvolt_per_K": {"best conducting": {"300 K": -248, "600 K": -75, "900 K": -17}, "second": {"300 K": -627, "600 K": -299, "900 K": -179}, "third": {"300 K": -580, "600 K": -276, "900 K": -161}}, "undoped_conductivity_over_relaxation_time_1e18_per_ohm_m_s": {"300 K": 0.00034, "600 K": 0.054, "900 K": 0.36}, "undoped_conductivity_over_relaxation_time_by_axis_1e18_per_ohm_m_s": {"best conducting": {"300 K": 0.00052, "600 K": 0.079, "900 K": 0.54}, "second": {"300 K": 0.00025, "600 K": 0.041, "900 K": 0.28}, "third": {"300 K": 0.00024, "600 K": 0.041, "900 K": 0.27}}, "undoped_carriers_of_each_sign_per_cm3": {"300 K": 840000000000000.0, "600 K": 1.8e+17, "900 K": 1.9e+18}, "fermi_level_above_the_conduction_band_bottom_eV": {"300 K": [0.02, 0.16, 0.36, null], "600 K": [-0.03, 0.12, 0.32, null], "900 K": [-0.08, 0.05, 0.27, null]}, "conductivity_mass_in_electron_masses": {"300 K": [0.093, 0.14, 0.3, null], "600 K": [0.12, 0.16, 0.34, null], "900 K": [0.2, 0.23, 0.4, null]}, "seebeck_mass_in_electron_masses": {"300 K": [0.078, 0.1, 0.47, null], "600 K": [0.1, 0.14, 0.47, null], "900 K": [0.18, 0.22, 0.5, null]}, "highest_power_factor_over_relaxation_time_1e10_W_per_m_K2_s": {"300 K": 5.5, "600 K": 17, "900 K": 28}, "doping_at_that_power_factor_per_cm3": {"300 K": 3e+20, "600 K": 4e+20, "900 K": 4e+20}, "seebeck_coefficient_at_that_power_factor_microvolt_per_K": {"300 K": -54, "600 K": -89, "900 K": -116}, "with_a_coefficient_of_at_least_100_microvolt_per_K": {"highest_power_factor_over_relaxation_time_1e10_W_per_m_K2_s": {"300 K": 0.97, "600 K": 16}, "doping_at_that_power_factor_per_cm3": {"300 K": 2e+18, "600 K": 3e+20}, "seebeck_coefficient_at_that_power_factor_microvolt_per_K": {"300 K": -140, "600 K": -100}}, "gap_of_these_bands_eV": 0.42}, "structure": {"cell": {"a": 6.784, "b": 11.822, "c": 6.826, "beta": 109.16}, "sites": [["Cu", "4a", 0, 0.0842, 0], ["Cu", "4a", 0.0117, 0.2521, 0.5025], ["Ge", "4a", 0.0228, 0.4129, 0.0196], ["Se", "4a", 0.3798, 0.0847, 0.1314], ["Se", "4a", 0.3851, 0.2498, 0.6321], ["Se", "4a", 0.3931, 0.4151, 0.1281]], "relaxed_in": "r²SCAN", "starting_structure": "a measured one from the Crystallography Open Database"}, "ground_state": {"method": "r²SCAN", "program": "dft", "energy_above_hull_meV_per_atom": 12, "magnetic_order": "none"}, "notes_on_the_results": {"notes": ["The bands are r²SCAN's, corrected by a fit to HSE06's own levels at 63 k-points. Near the edges the fit misses a point that is left out of it by about 26 meV, on average.", "The bands have a gap of 0.42 eV, against a gap of 0.04 eV in r²SCAN with spin–orbit coupling. HSE06 was made self-consistent on a thin k-mesh, which can widen a narrow gap by about 0.05 eV.", "Within 0.3 eV of their bottom, the conduction bands have minima at Γ (one valley) and at a point near k = (0.33, 1, −0.33) (2 valleys, with one spin, 0.29 eV higher). Here k is in the reciprocal axes of the conventional cell. Near the valence band's top the fit misses one of HSE06's own levels by 63 meV. Valleys with a barrier of under 15 meV between them count as one. Where the coupling parts the spins, a valley that is named for a point may lie beside it.", "The undoped crystal's own electrons and holes change the coefficient by 10 μV/K or more up to 10¹⁸ per cm³ at 600 K and up to 10¹⁹ at 900 K, and the second set's often at heavier doping and lower temperature too. Those values hang on the gap, and on giving electrons and holes the same relaxation time.", "A null Seebeck coefficient at one doping is where the Fermi level would lie over 0.5 eV beyond the gap, which wasn't calculated.", "The highest power factor is sought among the dopings of 10¹⁷ to 10²¹ per cm³ that give the coefficient the carriers' own sign, and leave the Fermi level within 0.5 eV of the gap. At 300 and 600 K its coefficient is under 100 μV/K in size, so the carriers' own conduction of heat would leave a poor thermoelectric."]}, "run_times": {"this_property": ["r²SCAN+SOC single point with band energies, 15 runs (12 atoms, 6×6×6 k-mesh): from 47 s (bands at 9 k-points) to 2.2 min (bands at 55 k-points) on 16 vCPUs, summing to 22 min.", "Gaussian-process model of a hybrid's correction to the bands, 5 runs: 4 to 7 s each on 4 vCPUs (AMD EPYC), summing to 25 s.", "HSE06+SOC single point with band energies, 8 runs (12 atoms, 20 k-points, light settings): from 2.2 min (bands at 6 k-points) to 3.5 min (bands at 9 k-points) on 32 vCPUs, summing to 22 min.", "BoltzTraP2, band interpolation and Boltzmann transport (12 atoms, 14 bands, 655 irreducible k-points): 32 s on 4 vCPUs (AMD EPYC).", "BoltzTraP2, band interpolation and search for valleys (12 atoms, 14 bands, 655 irreducible k-points): 29 s on 4 vCPUs (AMD EPYC).", "Together these used 18 vCPU-hours."]}}